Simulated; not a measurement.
{"formula": "BeSnAs2", "space_group": "I-42d", "property": "point defect", "of": {"defect": "Sb on Sn's site"}, "method": {"name": "DD-RSH-CAM supercell at one k-point, with the atoms held where r²SCAN left them after a search in PBEsol, and corrected for its size", "program": "VASP 6.6.1, with our DFT code for the band gap and the permittivities, and pydefect 0.10.1 for the correction", "known_error": "Seventeen donors' levels were 0.19 eV from measured ones on average, but the six deeper than 0.1 eV were 0.4 off and the worst 1.7."}, "notes": ["Charges from +1 to −1 were calculated, in a supercell of 48 atoms whose images lie 10.5 Å apart. There, at one mean-value k-point, away from Γ, VASP relaxed seven defect structures with PBEsol, and then, with r²SCAN, the best at each charge that the defect held. A relaxation stops, often at its first step in the second functional, once it is predicted to gain under 4 meV more in the first or 8 meV in the second, and that gain is counted. One that runs out of steps may have up to 50 meV left. The size correction (after Kumagai and Oba) uses a static permittivity of 13.2 to 13.3 by axis.", "Only the nearest neighbours are listed, so longer bonds may be left out.", "The remaining notes are on the crystal's structure and ground state.", "With spin–orbit coupling a gap in r²SCAN is usually too narrow, so it needn't be nearer the real one than the gap without."], "caution": "Some of these results are doubtful; see the notes after them.", "structure": {"cell": {"a": 5.613, "c": 11.295}, "sites": [["Be", "4a", 0, 0, 0], ["Sn", "4b", 0, 0, 0.5], ["As", "8d", 0.1974, 0.25, 0.125]], "relaxed_in": "r²SCAN", "starting_structure": "a calculated one from the Materials Project"}, "values": {"host_band_gap_eV": 1.33}, "ground_state": {"method": "r²SCAN", "program": "our DFT code", "energy_above_hull_meV_per_atom": 0, "magnetic_order": "none"}, "notes_on_the_results": {"notes": ["VASP then ran DD-RSH-CAM on three of the defect's structures and on the perfect cell, with the atoms held. Those are the states that were stable in r²SCAN or might become so, and the hybrid hasn't tested any other charge. The valence-band top is the perfect cell's highest level, moved by r²SCAN's step from its k-point to the true top, and the gap of 1.3 eV is DD-RSH-CAM's by our DFT code. These values leave out spin–orbit coupling, which narrows the ground state's gap by 0.11 eV. DD-RSH-CAM's share of exact exchange falls from 100% at short range to 9% at long range, which is the inverse of the crystal's electronic permittivity, and is half way between at 0.4 Å.", "A carrier is widely spread in the hybrid. In so small a cell its exchange with itself and the size correction then make its level too deep, so that isn't settled.", "As the Fermi level rises through the gap, the defect's charge seems to go from +1 to 0, then −1. (+1/0) isn't settled, and came out 0.89 eV above the valence-band top and 0.45 eV below the conduction-band bottom. (0/−1) isn't settled, and came out 1.12 eV above the valence-band top and 0.21 eV below the conduction-band bottom.", "Counting from the valence-band top, the study from r²SCAN's energies, in HSE06's gap of 1.3 eV, has (+1/0) at 0.90 eV; (0/−1) at 1.16 eV. That puts (+1/0) 0.43 eV and (0/−1) 0.17 eV below HSE06's conduction-band bottom.", "At a charge of +1, it has 4 As at 2.63 Å, where Sn had 4 As at 2.62 Å. At a charge of 0, with one unpaired electron and 61% of the atoms' spin on four As and one Sb, it has 4 As at 2.68 Å, where Sn had 4 As at 2.62 Å. At a charge of −1, it has 4 As at 2.72 Å, where Sn had 4 As at 2.62 Å.", "At a charge of 0 and −1 a carrier has a wide orbital, which in so small a cell gains up to 0.16 eV too much by exchange with itself, so it may be bound that much less.", "At a charge of −1 the extra electrons spread widely from each of the search's usual starting structures that settled in PBEsol, whose conduction band lies too low. So three distorted starting structures were relaxed again at a k-point where that band lies 0.56 eV higher. The lowest structure that kept those electrons localised gave no such state back at the usual k-point, with its atoms held. A DX centre isn't ruled out.", "The remaining notes are on the crystal's structure and ground state.", "At its size, the gap in r²SCAN is typically 20 to 40% too narrow, by our tests, and can be under half the real one."]}, "run_times": {"this_property": ["Our DFT code, r²SCAN DFPT permittivity and Born charges with their ground state (8 atoms, 147 k-points, 8×8×8 k-mesh for the density and further k-points of its own for the field's response): 7.1 min on 4 vCPUs (Intel Xeon Platinum 8488C).", "Our DFT code, RPA@r²SCAN dielectric matrix at one q-point with its ground state (8 atoms, 4 k-points, 742 empty bands, 150 eV screening cutoff): 17 s on 16 vCPUs (AMD EPYC).", "Our DFT code, DD-RSH-CAM single point (8 atoms, 75 k-points): 29 s on 16 vCPUs (AMD EPYC).", "Our DFT code, DD-RSH-CAM's screened stand-in single point with band energies, 2 runs (8 atoms, 75 k-points, bands at 1 k-point): 35 to 43 s each on 16 vCPUs (AMD EPYC).", "Our DFT code, r²SCAN single point (8 atoms, 75 k-points): 9 s on 4 vCPUs (Intel Xeon Platinum 8375C).", "Our DFT code, HSE06 single point with band energies, 2 runs (8 atoms, 75 k-points, bands at 1 k-point): 29 s each on 16 vCPUs.", "Our DFT code, r²SCAN single point with band energies (8 atoms, 5×5×5 k-mesh, bands at 4 k-points): 6 s on 4 vCPUs (AMD EPYC).", "Our DFT code, r²SCAN DFPT Γ-point phonons, permittivity and Born charges with their ground state (8 atoms, 147 k-points, 8×8×8 k-mesh for the density and further k-points of its own for the field's response): 5.8 min on 4 vCPUs (Intel Xeon Platinum 8375C).", "pydefect, finite-size charge corrections, 10 runs: 2 to 3 s each on 4 vCPUs (AMD EPYC), summing to 22 s.", "Its runs, timed or not, include those on the perfect crystal, and the semilocal search for the defect's structures."]}}